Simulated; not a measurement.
{"formula": "Rb2ZnBr4", "space_group": "Pnma", "property": "Bader charges", "method": {"name": "r²SCAN+rVV10, with Bader's analysis of the density", "program": "our DFT code", "known_error": "In our tests on over 100 crystals, our DFT code's and VASP's mean charges of an element differed by 0.01 e in the median, and by about 0.3 e at most, in perchlorates, where our DFT code's match a calculation with all the electrons."}, "notes": ["A Bader charge is not an oxidation state: in a salt it's usually smaller, and in an alloy it also counts how the atoms share the space.", "Our own script averages the atoms' charges, and gives any maximum of the density on a bond between two like atoms of a non-metal or metalloid to those atoms.", "The remaining notes are on the crystal's structure and ground state.", "The gap of a halide in r²SCAN+rVV10 is typically 25 to 35% too narrow, by our tests."], "structure": {"cell": {"a": 9.66, "b": 7.488, "c": 13.178}, "sites": [["Rb", "4c", 0.0207, 0.25, 0.1707], ["Rb", "4c", 0.3778, 0.25, 0.9163], ["Zn", "4c", 0.2741, 0.25, 0.5763], ["Br", "4c", 0.0205, 0.25, 0.9082], ["Br", "4c", 0.1849, 0.25, 0.4055], ["Br", "8d", 0.1746, 0.5079, 0.6548]], "relaxed_in": "r²SCAN+rVV10", "starting_structure": "a calculated one from the Materials Project"}, "values": {"mean_charges_e": {"Rb": 0.86, "Zn": 1.0, "Br": -0.68}, "mean_basin_volumes_Å3": {"Rb": 29.5, "Zn": 13.4, "Br": 41.4}}, "ground_state": {"method": "r²SCAN+rVV10", "program": "our DFT code", "energy_above_hull_meV_per_atom": 0, "magnetic_order": "none"}, "notes_on_the_results": {"notes": ["The remaining notes are on the crystal's structure and ground state.", "The crystal's relaxation began in space group Pna2_1 with 28 atoms in the primitive cell, and ended within 0.03 Å of the higher symmetry of space group Pnma."]}, "run_times": {"this_property": ["Our DFT code, r²SCAN+rVV10 single point with Bader charges (28 atoms, 54 k-points): 34 s on 16 vCPUs (AMD EPYC)."]}}